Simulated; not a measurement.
{"series": "Selective deposition: a layer of SiMe₃Cl [chlorotrimethylsilane] on each surface", "what_changes": "the surface", "about": "These values are gathered from the members' own records, and the series may have further members that aren't given here. A pair of members is compared in the methods that have both. The methods disagree on it if two put it in opposite orders, each by more than any stated margin, and it's otherwise too close to tell if one is within that margin. Signs are counted likewise. A percentage is null where the mean size is within the margin. Agreement between methods doesn't show that they're right.", "quantities": [{"quantity": "the energy of adding the first molecule, in eV", "methods_and_checks": [{"for": ["amorphous Al₂O₃ with 7.2 OH per nm²", "amorphous HfO₂ with 6.7 OH per nm²", "amorphous SiO₂ with 4.1 OH per nm²", "amorphous Si₃N₄ with 4.3 NH₂ and 4.3 NH per nm²", "methylated amorphous SiO₂ (a model of SiOCH), with 2.8 Si–CH₃ and 1.4 OH per nm²"], "about": "Plane-wave PAW DFT on slabs in the DFT code, with no zero-point terms. Learned potentials proposed the packings, r²SCAN+rVV10 relaxed them, and any other method is a single point on those. Each energy is that of its own equation, and the full layer is by our own criterion. A lower packing may exist. This method's transition states missed our check against measurements: r²SCAN+rVV10 put 18 of 19, mostly of small molecules on silicon and metals, lower against the gas than experiments do, and was off by 0.38 eV on average (76% of their mean size, or 3.7 decades in a rate at 250 °C), and rev-vdW-DF2 by 0.30 eV (59%). A second check judged r²SCAN+rVV10's mean errors by pass marks that we fixed beforehand. Its measurements are mostly of small molecules, and its desorptions mostly of weakly bound ones, near 200 K. The 55 free-energy barriers to desorption from metals were 22% off, mostly too high, which passes, but is no better than guessing one value for all (rev-vdW-DF2 was 30% off, mostly too low, and misses). Without Au and Ag r²SCAN+rVV10's error is 32%, which would miss. The 31 on bare oxides and graphite were 18% off, which passes (rev-vdW-DF2 was 29% off, and misses). The 20 prefactors of desorption were 1.5 decades off, mostly too high, which only just passes, but is no better than guessing one value for all. The 16 free-energy barriers to a first reaction on metals were 26% off, mostly too low, which misses (rev-vdW-DF2 was 26% off, mostly too low, and misses). The 14 free-energy barriers to a layer's decomposition on metals were 51% off, mostly too high, which misses, and is no better than guessing one value for all (rev-vdW-DF2 was 50% off, and misses). The worst was four times too high, in a perfect layer that left its fragments no free site, and 3 more layers gave no value. The 10 chances that a precursor reacts at a collision were 4.2 decades off, too high in 8, which misses, and is no better than guessing one value for all (rev-vdW-DF2 was 4.0 decades off, too high in 8, and misses). About half of those references are our estimates from the dose that saturates a face, whereas the calculation is for its best site. The 12 chances that H₂ or CH₄ reacts at a collision with a metal were 1.6 decades off, too high in 12, which passes (rev-vdW-DF2 was 1.0 decades off, too high in 10, and passes). The 43 full layers' densities were 27% off, which misses. On metals the outcome was right for 42 of 43 molecules that react on heating, and 18 of 27 that leave whole, which misses. Another 5 of its slowest cases hadn't ended. No rate was checked for a precursor of Mo, Ru or Hf, on a native oxide, or for any precursor on a layer. These are calculated steps on ideal slabs, and no forecast of whether or where a film grows, even where the methods agree. A rule that we built on such steps called 22 of 50 published cases of selective deposition rightly (44%), where always saying “no selectivity” gets 25."}, {"for": ["bare Cu(111)", "bare Mo(110)", "bare TiN(100)", "bare W(110)"], "about": "Plane-wave PAW DFT on slabs in the DFT code, with no zero-point terms. Learned potentials proposed the packings, r²SCAN+rVV10 relaxed them, and any other method is a single point on those. Each energy is that of its own equation, and the full layer is by our own criterion. A lower packing may exist. This method's transition states missed our check against measurements: r²SCAN+rVV10 put 18 of 19, mostly of small molecules on silicon and metals, lower against the gas than experiments do, and was off by 0.38 eV on average (76% of their mean size, or 3.7 decades in a rate at 250 °C), and rev-vdW-DF2 by 0.30 eV (59%). A second check judged r²SCAN+rVV10's mean errors by pass marks that we fixed beforehand. Its measurements are mostly of small molecules, and its desorptions mostly of weakly bound ones, near 200 K. The 55 free-energy barriers to desorption from metals were 22% off, mostly too high, which passes, but is no better than guessing one value for all (rev-vdW-DF2 was 30% off, mostly too low, and misses). Without Au and Ag r²SCAN+rVV10's error is 32%, which would miss. The 31 on bare oxides and graphite were 18% off, which passes (rev-vdW-DF2 was 29% off, and misses). The 20 prefactors of desorption were 1.5 decades off, mostly too high, which only just passes, but is no better than guessing one value for all. The 16 free-energy barriers to a first reaction on metals were 26% off, mostly too low, which misses (rev-vdW-DF2 was 26% off, mostly too low, and misses). The 14 free-energy barriers to a layer's decomposition on metals were 51% off, mostly too high, which misses, and is no better than guessing one value for all (rev-vdW-DF2 was 50% off, and misses). The worst was four times too high, in a perfect layer that left its fragments no free site, and 3 more layers gave no value. The 10 chances that a precursor reacts at a collision were 4.2 decades off, too high in 8, which misses, and is no better than guessing one value for all (rev-vdW-DF2 was 4.0 decades off, too high in 8, and misses). About half of those references are our estimates from the dose that saturates a face, whereas the calculation is for its best site. The 12 chances that H₂ or CH₄ reacts at a collision with a metal were 1.6 decades off, too high in 12, which passes (rev-vdW-DF2 was 1.0 decades off, too high in 10, and passes). The 43 full layers' densities were 27% off, which misses. On metals the outcome was right for 42 of 43 molecules that react on heating, and 18 of 27 that leave whole, which misses. Another 5 of its slowest cases hadn't ended. No rate was checked for a precursor of Mo, Ru or Hf, on a native oxide, or for any precursor on a layer. The agreement is also counted without RPBE, for lack of a dispersion term. These are calculated steps on ideal slabs, and no forecast of whether or where a film grows, even where the methods agree. A rule that we built on such steps called 22 of 50 published cases of selective deposition rightly (44%), where always saying “no selectivity” gets 25."}], "members": [{"member": "amorphous Al₂O₃ with 7.2 OH per nm²", "note": "SiMe₃Cl + H* → SiC₃H₉* + HCl, up to 2.7 per nm².", "r²SCAN+rVV10": -0.38, "rev-vdW-DF2": -0.33, "optB88-vdW": -0.49, "HSE06-D3(BJ)": -0.46, "ωB97M-V": -0.44}, {"member": "amorphous SiO₂ with 4.1 OH per nm²", "note": "SiMe₃Cl + H* → SiC₃H₉* + HCl, up to 2.8 per nm². Its own record lists a doubt.", "r²SCAN+rVV10": -0.34, "rev-vdW-DF2": -0.31, "optB88-vdW": -0.46, "HSE06-D3(BJ)": -0.4, "ωB97M-V": -0.39}, {"member": "amorphous Si₃N₄ with 4.3 NH₂ and 4.3 NH per nm²", "note": "SiMe₃Cl + H* → SiC₃H₉* + HCl, up to 2.6 per nm². Its own record lists a doubt.", "r²SCAN+rVV10": 0.16, "rev-vdW-DF2": 0.14, "optB88-vdW": 0.01, "HSE06-D3(BJ)": -0.01, "ωB97M-V": 0.04}, {"member": "bare Cu(111)", "note": "SiMe₃Cl → SiC₃H₉* + Cl*, up to 2.0 per nm². Its own record lists a doubt.", "r²SCAN+rVV10": -1.02, "rev-vdW-DF2": -0.57, "optB88-vdW": -0.6, "RPBE": 0.78}, {"member": "bare Mo(110)", "note": "SiMe₃Cl → SiC₃H₉* + Cl*, up to 2.0 per nm². Its own record lists a doubt.", "r²SCAN+rVV10": -2.66, "rev-vdW-DF2": -2.37, "optB88-vdW": -2.23, "RPBE": -0.72}, {"member": "bare TiN(100)", "note": "SiMe₃Cl → SiC₃H₉* + Cl*, up to 2.2 per nm². Its own record lists a doubt.", "r²SCAN+rVV10": -1.01, "rev-vdW-DF2": -0.68, "optB88-vdW": -0.9, "RPBE": 0.31}, {"member": "bare W(110)", "note": "SiMe₃Cl → SiC₃H₉* + Cl*, up to 2.0 per nm². Its own record lists a doubt.", "r²SCAN+rVV10": -2.41, "rev-vdW-DF2": -2.08, "optB88-vdW": -1.95, "RPBE": -0.53}, {"member": "methylated amorphous SiO₂ (a model of SiOCH), with 2.8 Si–CH₃ and 1.4 OH per nm²", "note": "SiMe₃Cl + H* → SiC₃H₉* + HCl, up to 0.7 per nm². Its own record lists a doubt.", "r²SCAN+rVV10": -0.29, "rev-vdW-DF2": -0.29, "optB88-vdW": -0.44, "HSE06-D3(BJ)": -0.38, "ωB97M-V": -0.35}]}, {"quantity": "the mean energy of adding a molecule, up to the full layer, in eV", "methods_and_checks": [{"for": ["amorphous Al₂O₃ with 7.2 OH per nm²", "amorphous HfO₂ with 6.7 OH per nm²", "amorphous SiO₂ with 4.1 OH per nm²", "amorphous Si₃N₄ with 4.3 NH₂ and 4.3 NH per nm²", "methylated amorphous SiO₂ (a model of SiOCH), with 2.8 Si–CH₃ and 1.4 OH per nm²"], "about": "Plane-wave PAW DFT on slabs in the DFT code, with no zero-point terms. Learned potentials proposed the packings, r²SCAN+rVV10 relaxed them, and any other method is a single point on those. Each energy is that of its own equation, and the full layer is by our own criterion. A lower packing may exist. This method's transition states missed our check against measurements: r²SCAN+rVV10 put 18 of 19, mostly of small molecules on silicon and metals, lower against the gas than experiments do, and was off by 0.38 eV on average (76% of their mean size, or 3.7 decades in a rate at 250 °C), and rev-vdW-DF2 by 0.30 eV (59%). A second check judged r²SCAN+rVV10's mean errors by pass marks that we fixed beforehand. Its measurements are mostly of small molecules, and its desorptions mostly of weakly bound ones, near 200 K. The 55 free-energy barriers to desorption from metals were 22% off, mostly too high, which passes, but is no better than guessing one value for all (rev-vdW-DF2 was 30% off, mostly too low, and misses). Without Au and Ag r²SCAN+rVV10's error is 32%, which would miss. The 31 on bare oxides and graphite were 18% off, which passes (rev-vdW-DF2 was 29% off, and misses). The 20 prefactors of desorption were 1.5 decades off, mostly too high, which only just passes, but is no better than guessing one value for all. The 16 free-energy barriers to a first reaction on metals were 26% off, mostly too low, which misses (rev-vdW-DF2 was 26% off, mostly too low, and misses). The 14 free-energy barriers to a layer's decomposition on metals were 51% off, mostly too high, which misses, and is no better than guessing one value for all (rev-vdW-DF2 was 50% off, and misses). The worst was four times too high, in a perfect layer that left its fragments no free site, and 3 more layers gave no value. The 10 chances that a precursor reacts at a collision were 4.2 decades off, too high in 8, which misses, and is no better than guessing one value for all (rev-vdW-DF2 was 4.0 decades off, too high in 8, and misses). About half of those references are our estimates from the dose that saturates a face, whereas the calculation is for its best site. The 12 chances that H₂ or CH₄ reacts at a collision with a metal were 1.6 decades off, too high in 12, which passes (rev-vdW-DF2 was 1.0 decades off, too high in 10, and passes). The 43 full layers' densities were 27% off, which misses. On metals the outcome was right for 42 of 43 molecules that react on heating, and 18 of 27 that leave whole, which misses. Another 5 of its slowest cases hadn't ended. No rate was checked for a precursor of Mo, Ru or Hf, on a native oxide, or for any precursor on a layer. These are calculated steps on ideal slabs, and no forecast of whether or where a film grows, even where the methods agree. A rule that we built on such steps called 22 of 50 published cases of selective deposition rightly (44%), where always saying “no selectivity” gets 25."}, {"for": ["bare Cu(111)", "bare Mo(110)", "bare TiN(100)", "bare W(110)"], "about": "Plane-wave PAW DFT on slabs in the DFT code, with no zero-point terms. Learned potentials proposed the packings, r²SCAN+rVV10 relaxed them, and any other method is a single point on those. Each energy is that of its own equation, and the full layer is by our own criterion. A lower packing may exist. This method's transition states missed our check against measurements: r²SCAN+rVV10 put 18 of 19, mostly of small molecules on silicon and metals, lower against the gas than experiments do, and was off by 0.38 eV on average (76% of their mean size, or 3.7 decades in a rate at 250 °C), and rev-vdW-DF2 by 0.30 eV (59%). A second check judged r²SCAN+rVV10's mean errors by pass marks that we fixed beforehand. Its measurements are mostly of small molecules, and its desorptions mostly of weakly bound ones, near 200 K. The 55 free-energy barriers to desorption from metals were 22% off, mostly too high, which passes, but is no better than guessing one value for all (rev-vdW-DF2 was 30% off, mostly too low, and misses). Without Au and Ag r²SCAN+rVV10's error is 32%, which would miss. The 31 on bare oxides and graphite were 18% off, which passes (rev-vdW-DF2 was 29% off, and misses). The 20 prefactors of desorption were 1.5 decades off, mostly too high, which only just passes, but is no better than guessing one value for all. The 16 free-energy barriers to a first reaction on metals were 26% off, mostly too low, which misses (rev-vdW-DF2 was 26% off, mostly too low, and misses). The 14 free-energy barriers to a layer's decomposition on metals were 51% off, mostly too high, which misses, and is no better than guessing one value for all (rev-vdW-DF2 was 50% off, and misses). The worst was four times too high, in a perfect layer that left its fragments no free site, and 3 more layers gave no value. The 10 chances that a precursor reacts at a collision were 4.2 decades off, too high in 8, which misses, and is no better than guessing one value for all (rev-vdW-DF2 was 4.0 decades off, too high in 8, and misses). About half of those references are our estimates from the dose that saturates a face, whereas the calculation is for its best site. The 12 chances that H₂ or CH₄ reacts at a collision with a metal were 1.6 decades off, too high in 12, which passes (rev-vdW-DF2 was 1.0 decades off, too high in 10, and passes). The 43 full layers' densities were 27% off, which misses. On metals the outcome was right for 42 of 43 molecules that react on heating, and 18 of 27 that leave whole, which misses. Another 5 of its slowest cases hadn't ended. No rate was checked for a precursor of Mo, Ru or Hf, on a native oxide, or for any precursor on a layer. The agreement is also counted without RPBE, for lack of a dispersion term. These are calculated steps on ideal slabs, and no forecast of whether or where a film grows, even where the methods agree. A rule that we built on such steps called 22 of 50 published cases of selective deposition rightly (44%), where always saying “no selectivity” gets 25."}], "members": [{"member": "amorphous Al₂O₃ with 7.2 OH per nm²", "note": "SiMe₃Cl + H* → SiC₃H₉* + HCl, up to 2.7 per nm².", "r²SCAN+rVV10": -0.36, "rev-vdW-DF2": -0.29, "optB88-vdW": -0.49, "HSE06-D3(BJ)": -0.43, "ωB97M-V": -0.45}, {"member": "amorphous SiO₂ with 4.1 OH per nm²", "note": "SiMe₃Cl + H* → SiC₃H₉* + HCl, up to 2.8 per nm². Its own record lists a doubt.", "r²SCAN+rVV10": -0.21, "rev-vdW-DF2": -0.19, "optB88-vdW": -0.37, "HSE06-D3(BJ)": -0.28, "ωB97M-V": -0.29}, {"member": "amorphous Si₃N₄ with 4.3 NH₂ and 4.3 NH per nm²", "note": "SiMe₃Cl + H* → SiC₃H₉* + HCl, up to 2.6 per nm². Its own record lists a doubt.", "r²SCAN+rVV10": 0.31, "rev-vdW-DF2": 0.32, "optB88-vdW": 0.16, "HSE06-D3(BJ)": 0.15, "ωB97M-V": 0.17}, {"member": "bare Cu(111)", "note": "SiMe₃Cl → SiC₃H₉* + Cl*, up to 2.0 per nm². Its own record lists a doubt.", "r²SCAN+rVV10": -1.12, "rev-vdW-DF2": -0.68, "optB88-vdW": -0.73, "RPBE": 0.87}, {"member": "bare Mo(110)", "note": "SiMe₃Cl → SiC₃H₉* + Cl*, up to 2.0 per nm². Its own record lists a doubt.", "r²SCAN+rVV10": -2.65, "rev-vdW-DF2": -2.38, "optB88-vdW": -2.31, "RPBE": -0.68}, {"member": "bare TiN(100)", "note": "SiMe₃Cl → SiC₃H₉* + Cl*, up to 2.2 per nm². Its own record lists a doubt.", "r²SCAN+rVV10": -0.8, "rev-vdW-DF2": -0.5, "optB88-vdW": -0.76, "RPBE": 1.06}, {"member": "bare W(110)", "note": "SiMe₃Cl → SiC₃H₉* + Cl*, up to 2.0 per nm². Its own record lists a doubt.", "r²SCAN+rVV10": -2.44, "rev-vdW-DF2": -2.09, "optB88-vdW": -1.99, "RPBE": -0.34}, {"member": "methylated amorphous SiO₂ (a model of SiOCH), with 2.8 Si–CH₃ and 1.4 OH per nm²", "note": "SiMe₃Cl + H* → SiC₃H₉* + HCl, up to 0.7 per nm². Its own record lists a doubt.", "r²SCAN+rVV10": -0.29, "rev-vdW-DF2": -0.29, "optB88-vdW": -0.44, "HSE06-D3(BJ)": -0.38, "ωB97M-V": -0.35}]}]}